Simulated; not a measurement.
{"material": "amorphous SiO₂/largely crystalline HfO₂ with an oxide layer of 75% V and 25% Sc", "family": "dipole layers between amorphous silica and largely crystalline hafnia", "design": {"dopant": "V", "codopant": "Sc", "share": 25}, "added_cations_1e14_per_cm2": {"Sc": 1.81, "V": 5.44}, "method": "Learned potentials made this structure. NEP89 quenched the two films, and PET-MAD relaxed them, and then, with every mass set to 25 u, melted the middle of the stack at 5000 K, held it at 3200 K for 4.5 ps, cooled it to 1400 K in 9 ps and then to 100 K, and relaxed it. r²SCAN at 500 eV (PAW, Γ point, dipole correction) then relaxed it for up to 12 steps, towards 0.12 eV/Å. Atoms tagged 0 stayed where the potentials put them, and those tagged 2 moved as one body. The undoped stacks' and crystalline oxides' values were calculated beforehand in the DFT code, with the same PAW files. A threshold shift is the vacuum step of a blank, which is the same stack with a layer of HfO₂, less this stack's.", "check_against_measurements": "This method missed its check: for six elements, differences between mean shifts were 0.32 V off, where 0.25 was allowed and predicting no change gives 0.44. That supports a large change's direction, and not its size. The other quantities are unchecked. Measured with Sc alone, in other stacks: −0.05 V for a whole film of its oxide, with fixed charge taken out (Adachi et al., ECS Transactions 11(4), 157, 2007). No measured shift was compared for V.", "limits": "There is no silicon channel, gate metal or fixed charge, and the layer was put at the interface by hand. The potentials have no explicit long-range electrostatics. PET-MAD's energies favour large dipoles more than r²SCAN's do, so it probably exaggerates differences between layers. The slab's free faces can set its gap. The melt's height is fixed by an assumed volume for each oxide, which the added thickness mostly repeats.", "note": "This is one small glass. Its step scatters from glass to glass by 0.6 to 1.2 V, depending on the layer, so only the mean of many is a prediction. A state's shares are as the DFT code divides it among the atoms, and another division would give other shares.", "zero_of_the_shifts": "The blank only adds HfO₂ to HfO₂, which should shift nothing, yet its vacuum step lies 0.26 ± 0.05 V from that of the stack with no layer, for an unknown cause. So the zero of these shifts is unsure by about that much, and those from the blank were mostly more negative than the measured ones. This layer's mean shift is negative from the blank and positive from the stack with no layer, so the calculation doesn't show which way it moves a threshold.", "threshold_shift_of_all_cells_V": {"mean": -0.127, "standard_error": 0.072, "cells": 121, "mean_from_the_stack_with_no_layer": 0.141}, "r2SCAN": {"vacuum_step_hafnia_less_silica_eV": -1.237, "slab_gap_eV": 1.633, "highest_filled_state_shares": {"O": 0.95, "Si": 0.0, "Hf": 0.04, "V": 0.0, "Sc": 0.0}, "lowest_empty_state_shares": {"O": 0.28, "Si": 0.01, "Hf": 0.0, "V": 0.7, "Sc": 0.01}, "threshold_shift_V": -0.54, "largest_force_left_eV_per_angstrom": 0.074, "dopants": {"Sc": {"effective_coordination_number": 4.09, "oxygen_bond_angstrom": 2.011, "share_of_its_oxygens_on_Si": 0.44, "share_of_its_oxygens_on_Hf": 0.56}, "V": {"effective_coordination_number": 3.7, "oxygen_bond_angstrom": 1.701, "share_of_its_oxygens_on_Si": 0.19, "share_of_its_oxygens_on_Hf": 0.52}}, "Si_O_Si_bridges": 41, "oxygens_on_one_Si": 14, "O_O_bonds": 0}, "structure_from_the_learned_potentials": {"cell_angstrom": [10.5, 10.5, 30.0], "elements": "O O Si O Si Si Si O O O O Si O O O O O O O Si O Si O Si O Si Si O O Si O Si O O O O O Si O O Si O Si Si O O Si O O O O Si Si O O O Si O Si O O O O O O O O Si O Si Si O O O O O Hf O O Hf Hf Hf O O Hf O O O O O Hf O O Hf Hf Hf Hf O O O O O Hf O Hf O O O Hf O O O O O O O Hf Hf Hf Hf Hf O Hf Hf O O O O O O Hf O O Hf O O O Hf O O Hf O O O V Sc O O V O O V O O Sc O O V O V O O O O O O O O V O", "tags": "10101110010010010110101010010010010000111011101000000100111001110110001011212111111121122221121212111121122121122222111111212111111121111221111111111111111111111111111111", "positions_angstrom": [[3.568, 1.215, 9.907], [4.858, 1.587, 7.614], [4.874, 6.727, 9.5], [4.294, 5.002, 6.692], [0.687, 3.316, 11.227], [1.891, 9.426, 12.721], [6.636, 9.568, 18.995], [9.667, 4.363, 6.097], [8.791, 8.791, 8.24], [9.99, 6.389, 19.284], [9.619, 6.216, 7.76], [8.195, 3.984, 6.718], [4.09, 5.581, 10.333], [8.882, 0.385, 5.145], [7.023, 5.058, 6.361], [10.09, 3.88, 10.193], [2.601, 3.229, 5.881], [2.923, 0.121, 12.526], [7.727, 2.931, 10.78], [2.325, 1.642, 5.982], [8.452, 1.442, 15.077], [7.65, 1.052, 5.991], [6.204, 2.103, 16.311], [9.894, 7.629, 8.496], [5.093, 6.724, 12.501], [5.708, 5.776, 6.949], [1.197, 8.036, 6.221], [9.659, 6.042, 12.359], [0.794, 8.129, 7.818], [0.125, 5.529, 6.666], [5.565, 7.922, 10.378], [8.999, 10.402, 8.246], [2.305, 1.253, 7.585], [6.239, 0.72, 11.283], [0.942, 1.291, 5.239], [7.701, 0.554, 7.543], [5.988, 5.991, 8.537], [3.509, 1.893, 8.491], [5.869, 9.029, 13.055], [7.685, 7.618, 11.819], [3.457, 4.535, 11.43], [0.524, 9.231, 5.368], [6.075, 7.878, 11.934], [3.547, 6.886, 13.023], [0.515, 9.689, 11.802], [8.339, 3.732, 8.314], [10.059, 4.943, 13.449], [3.242, 3.494, 8.501], [4.696, 9.592, 7.057], [5.389, 7.23, 6.288], [7.774, 2.646, 5.938], [4.857, 0.524, 6.356], [4.173, 8.086, 6.965], [8.041, 5.49, 10.332], [3.883, 7.493, 8.459], [3.593, 0.827, 5.372], [8.537, 4.047, 9.855], [6.682, 4.806, 12.732], [8.802, 6.674, 11.143], [1.544, 5.079, 7.326], [6.196, 0.616, 5.458], [8.878, 0.784, 12.177], [2.568, 7.987, 12.292], [9.835, 7.386, 10.109], [0.556, 6.672, 5.6], [9.397, 0.287, 9.775], [2.96, 5.409, 12.734], [10.387, 0.167, 5.725], [2.803, 8.039, 6.104], [2.924, 4.26, 7.096], [10.188, 0.425, 11.189], [10.269, 0.291, 7.336], [5.007, 2.779, 21.585], [8.486, 1.005, 22.024], [6.077, 4.527, 23.031], [2.93, 3.72, 16.21], [1.802, 6.273, 24.008], [5.019, 6.274, 21.575], [4.82, 6.137, 17.709], [1.489, 6.348, 20.303], [3.453, 4.58, 18.168], [5.159, 8.744, 14.971], [0.507, 1.057, 20.92], [8.507, 8.129, 22.043], [9.487, 1.025, 23.786], [9.994, 9.849, 19.458], [2.907, 1.024, 20.312], [6.075, 1.027, 23.038], [8.273, 2.774, 24.132], [3.132, 8.025, 23.969], [6.965, 6.279, 22.413], [3.774, 7.38, 14.532], [2.047, 9.355, 18.341], [1.802, 9.771, 24.011], [4.07, 8.036, 22.139], [6.965, 2.776, 22.413], [1.46, 2.789, 20.388], [8.271, 6.269, 24.128], [7.725, 6.339, 20.473], [7.864, 8.676, 18.241], [5.421, 8.556, 19.015], [2.317, 0.964, 16.344], [9.489, 4.525, 23.773], [2.033, 2.848, 18.388], [6.682, 2.509, 18.407], [3.128, 1.023, 23.959], [0.05, 2.767, 23.069], [3.069, 8.061, 20.299], [6.965, 9.777, 22.416], [8.49, 4.413, 21.975], [2.536, 6.261, 22.131], [8.27, 9.771, 24.138], [0.05, 6.272, 23.072], [0.049, 9.771, 23.081], [6.074, 8.027, 23.04], [0.762, 4.52, 24.845], [4.064, 4.526, 22.108], [4.004, 1.018, 22.052], [3.679, 7.965, 18.337], [9.02, 4.695, 19.954], [6.668, 5.773, 16.987], [0.167, 2.46, 16.139], [9.487, 8.025, 23.781], [9.105, 8.045, 20.081], [3.13, 4.527, 23.957], [0.536, 8.059, 20.844], [6.226, 0.54, 18.552], [2.532, 9.736, 22.159], [7.499, 9.751, 20.389], [5.046, 3.501, 18.389], [1.716, 9.448, 16.247], [5.016, 9.786, 21.602], [0.762, 1.025, 24.855], [9.161, 1.094, 20.083], [0.529, 4.637, 20.777], [2.401, 6.354, 18.476], [6.253, 4.699, 15.411], [1.801, 2.772, 24.006], [0.761, 8.019, 24.853], [8.71, 6.494, 16.475], [1.554, 9.843, 20.26], [7.458, 2.584, 20.282], [3.063, 4.481, 20.176], [2.528, 2.847, 22.157], [7.413, 1.653, 11.884], [4.183, 1.3, 11.684], [6.701, 2.211, 13.488], [4.927, 0.434, 14.65], [7.042, 4.012, 14.02], [6.98, 9.972, 15.686], [6.504, 7.553, 15.924], [1.858, 2.532, 16.699], [1.484, 9.366, 14.298], [10.013, 10.08, 16.326], [8.325, 8.55, 16.362], [0.305, 3.702, 12.763], [0.501, 4.932, 17.218], [6.418, 1.024, 15.097], [0.663, 1.704, 11.148], [9.442, 1.225, 16.365], [8.59, 1.465, 17.84], [0.702, 7.652, 16.543], [3.722, 8.95, 16.491], [0.35, 5.674, 14.636], [2.066, 3.959, 10.809], [8.75, 4.256, 14.197], [4.334, 3.266, 11.869], [9.978, 2.85, 19.541], [10.458, 6.133, 16.3], [7.696, 4.44, 18.206]]}, "structure_after_r2SCAN": {"cell_angstrom": [10.5, 10.5, 30.0], "elements": "O O Si O Si Si Si O O O O Si O O O O O O O Si O Si O Si O Si Si O O Si O Si O O O O O Si O O Si O Si Si O O Si O O O O Si Si O O O Si O Si O O O O O O O O Si O Si Si O O O O O Hf O O Hf Hf Hf O O Hf O O O O O Hf O O Hf Hf Hf Hf O O O O O Hf O Hf O O O Hf O O O O O O O Hf Hf Hf Hf Hf O Hf Hf O O O O O O Hf O O Hf O O O Hf O O Hf O O O V Sc O O V O O V O O Sc O O V O V O O O O O O O O V O", "tags": "10101110010010010110101010010010010000111011101000000100111001110110001011212111111121122221121212111121122121122222111111212111111121111221111111111111111111111111111111", "positions_angstrom": [[3.6, 1.275, 9.934], [4.858, 1.587, 7.614], [4.902, 6.769, 9.498], [4.294, 5.002, 6.692], [0.714, 3.44, 11.235], [1.941, 9.595, 12.759], [6.742, 9.939, 18.998], [9.667, 4.363, 6.097], [8.791, 8.791, 8.24], [10.077, 6.791, 19.326], [9.619, 6.216, 7.76], [8.195, 3.984, 6.718], [4.112, 5.66, 10.36], [8.882, 0.385, 5.145], [7.023, 5.058, 6.361], [10.18, 4.052, 10.149], [2.601, 3.229, 5.881], [2.949, 0.309, 12.552], [7.86, 3.04, 10.813], [2.325, 1.642, 5.982], [8.545, 1.785, 15.143], [7.65, 1.052, 5.991], [6.273, 2.41, 16.299], [9.894, 7.629, 8.496], [5.141, 6.832, 12.467], [5.708, 5.776, 6.949], [1.197, 8.036, 6.221], [9.673, 6.176, 12.388], [0.794, 8.129, 7.818], [0.125, 5.529, 6.666], [5.61, 7.986, 10.337], [8.999, 10.402, 8.246], [2.305, 1.253, 7.585], [6.278, 0.905, 11.344], [0.942, 1.291, 5.239], [7.701, 0.554, 7.543], [5.988, 5.991, 8.537], [3.509, 1.893, 8.491], [5.914, 9.142, 13.02], [7.73, 7.744, 11.775], [3.51, 4.665, 11.506], [0.524, 9.231, 5.368], [6.118, 7.985, 11.898], [3.632, 7.049, 13.067], [0.569, 9.813, 11.819], [8.339, 3.732, 8.314], [10.149, 5.121, 13.492], [3.242, 3.494, 8.501], [4.696, 9.592, 7.057], [5.389, 7.23, 6.288], [7.774, 2.646, 5.938], [4.857, 0.524, 6.356], [4.173, 8.086, 6.965], [8.079, 5.577, 10.315], [3.883, 7.493, 8.459], [3.593, 0.827, 5.372], [8.613, 4.146, 9.828], [6.867, 5.059, 12.827], [8.836, 6.76, 11.141], [1.544, 5.079, 7.326], [6.196, 0.616, 5.458], [8.899, 0.853, 12.194], [2.644, 8.161, 12.366], [9.893, 7.43, 10.109], [0.556, 6.672, 5.6], [9.413, 0.302, 9.777], [3.011, 5.577, 12.786], [10.387, 0.167, 5.725], [2.803, 8.039, 6.104], [2.924, 4.26, 7.096], [10.203, 0.509, 11.182], [10.269, 0.291, 7.336], [5.07, 3.182, 21.625], [8.54, 1.394, 22.064], [6.13, 4.928, 23.068], [3.024, 4.116, 16.253], [1.856, 6.675, 24.045], [5.086, 6.674, 21.605], [4.907, 6.504, 17.746], [1.566, 6.747, 20.336], [3.535, 4.964, 18.196], [5.261, 9.019, 14.974], [0.583, 1.448, 20.979], [8.558, 8.54, 22.082], [9.541, 1.426, 23.823], [10.091, 10.244, 19.501], [2.982, 1.414, 20.34], [6.129, 1.428, 23.075], [8.327, 3.176, 24.17], [3.185, 8.426, 24.006], [7.018, 6.681, 22.45], [3.961, 7.568, 14.552], [2.127, 9.716, 18.352], [1.856, 10.172, 24.048], [4.131, 8.438, 22.184], [7.019, 3.177, 22.45], [1.532, 3.182, 20.433], [8.325, 6.67, 24.165], [7.81, 6.741, 20.516], [7.976, 9.039, 18.266], [5.518, 8.936, 19.012], [2.431, 1.319, 16.347], [9.543, 4.927, 23.81], [2.099, 3.197, 18.413], [6.774, 2.885, 18.433], [3.181, 1.424, 23.996], [0.104, 3.168, 23.107], [3.152, 8.46, 20.321], [7.019, 10.178, 22.453], [8.539, 4.797, 22.006], [2.606, 6.662, 22.168], [8.324, 10.172, 24.176], [0.103, 6.674, 23.109], [0.103, 10.172, 23.118], [6.128, 8.428, 23.077], [0.816, 4.921, 24.883], [4.124, 4.928, 22.154], [4.068, 1.42, 22.1], [3.766, 8.336, 18.361], [9.111, 5.103, 19.997], [6.75, 6.125, 17.038], [0.285, 2.855, 16.177], [9.541, 8.426, 23.819], [9.199, 8.444, 20.135], [3.183, 4.928, 23.995], [0.616, 8.455, 20.905], [6.35, 0.9, 18.507], [2.604, 10.134, 22.195], [7.572, 10.143, 20.407], [5.141, 3.883, 18.389], [1.796, 9.81, 16.281], [5.086, 10.185, 21.629], [0.816, 1.426, 24.892], [9.245, 1.481, 20.14], [0.602, 5.043, 20.835], [2.481, 6.737, 18.502], [6.399, 5.003, 15.483], [1.855, 3.173, 24.043], [0.814, 8.421, 24.89], [8.822, 6.812, 16.482], [1.642, 10.24, 20.291], [7.5, 2.923, 20.307], [3.131, 4.858, 20.2], [2.596, 3.241, 22.198], [7.482, 1.807, 11.935], [4.219, 1.464, 11.71], [6.835, 2.458, 13.51], [5.058, 0.679, 14.596], [7.174, 4.243, 14.118], [7.115, 10.263, 15.682], [6.629, 7.889, 15.966], [1.976, 2.893, 16.724], [1.541, 9.59, 14.334], [10.131, 10.462, 16.39], [8.474, 8.868, 16.396], [0.314, 3.85, 12.764], [0.6, 5.308, 17.275], [6.533, 1.3, 15.119], [0.617, 1.833, 11.129], [9.565, 1.608, 16.415], [8.718, 1.861, 17.881], [0.753, 7.994, 16.525], [3.784, 9.243, 16.463], [0.475, 5.907, 14.627], [2.142, 4.02, 10.901], [8.876, 4.467, 14.326], [4.428, 3.425, 11.944], [10.052, 3.251, 19.612], [10.562, 6.448, 16.284], [7.791, 4.808, 18.254]]}, "run_times": ["melt and quench of 2 cells with the learned potential PET-MAD, 64 runs (170 atoms): 3,135 to 6,532 s each on 4 vCPUs (AMD EPYC).", "r²SCAN relaxation, 127 runs (170 atoms): 95 to 1,466 s each on 16 vCPUs (AMD EPYC, Intel Xeon).", "HSE06 single point, 4 runs (170 atoms): 606 to 835 s each on 16 vCPUs (AMD EPYC)."]}